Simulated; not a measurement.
{"formula": "Bi3FeMo2O12", "space_group": "C2/c", "property": "the electronic and static permittivities, Born charges and optical vibrations at Γ", "method": {"name": "the dielectric response, starting from the crystal as relaxed in HSE06", "program": "our DFT code", "run_in": "HSE06", "as_run": ["Our DFT code calculated the response to a field by perturbation theory in HSE06, for the relaxed crystal, in its magnetic order and averaged over that order's domains."], "by_quantity": ["birefringence: HSE06, of the electrons alone, at long wavelengths; in size", "refractive index: HSE06, of the electrons alone, at long wavelengths"], "in_general": "Perturbation theory gives the electronic permittivity and, except in most magnets, the Born charges. Where it can't take the ground state's functional, another stands in. Harmonic vibrations give the ions' part. Against measurements, r²SCAN's electronic permittivity was typically 5% off (HSE06's 2%), at worst 31% high or 66% low, and the top frequency 3%. Across 120 crystals, r²SCAN's static permittivity was typically 4% off below 20, and 21% above. Our DFT code gives the electrons' response and force constants. A repeat uses VASP. Our own scripts take slopes where runs give only forces or Berry phases, impose symmetry and sum rules, find the modes, and apply Gonze and Lee's formulas."}, "structure": {"cell": {"a": 16.948, "b": 11.756, "c": 5.284, "beta": 107.36}, "sites": [["Bi", "4e", 0, 0.1596, 0.25], ["Bi", "8f", 0.1511, 0.389, 0.4056], ["Fe", "4e", 0, 0.6184, 0.25], ["Mo", "8f", 0.1691, 0.13, 0.9288], ["O", "8f", 0.0487, 0.2989, 0.5242], ["O", "8f", 0.0875, 0.4585, 0.0038], ["O", "8f", 0.0934, 0.0503, 0.7071], ["O", "8f", 0.1158, 0.2103, 0.1218], ["O", "8f", 0.2156, 0.2132, 0.7408], ["O", "8f", 0.2472, 0.0446, 0.1399]], "relaxed_in": "HSE06", "starting_structure": "a calculated one from the Materials Project"}, "values": {"electronic_permittivity": 4.93, "static_permittivity": null, "refractive_index": 2.221, "birefringence": 0.099, "lowest_optical_vibration_at_Γ_in_cm⁻¹": null, "highest_vibration_at_Γ_without_the_longitudinal_shift_in_cm⁻¹": null, "highest_vibration_at_Γ_with_the_longitudinal_shift_in_cm⁻¹": null}, "notes_on_the_results": {"notes": ["Our DFT code calculated the response to a field by perturbation theory in HSE06, for the relaxed crystal, in its magnetic order and averaged over that order's domains.", "Electronic permittivity ε∞, with the ions held: 4.66 along b, and from 5.05 to 5.09 in the plane of a and c, with a mean of 4.93. Well below the gap and above the vibrations, the mean gives a refractive index of 2.221, and the birefringence is 0.099.", "Born charges in e, as means over directions, with their range over an element's sites: Bi +4.93 to +4.95, Fe +3.49, Mo +5.34, O −2.75 to −2.04.", "The run for the vibrations at Γ was stopped at our time limit, so neither they nor the static permittivity are given."]}, "run_times": {"this_calculation": ["Our DFT code, HSE06 DFPT Γ-point phonons with their ground state, unfinished (72 atoms, 8 k-points, spin-polarised): 20 h on 32 vCPUs (AMD EPYC).", "Our DFT code, HSE06 single point (72 atoms, 8 k-points, spin-polarised): 4.0 min on 16 vCPUs (AMD EPYC).", "Our DFT code, HSE06 DFPT permittivity and Born charges with their ground state (72 atoms, 8 k-points, spin-polarised): 4.0 h on 32 vCPUs (AMD EPYC).", "Together these used 770 vCPU-hours."]}}